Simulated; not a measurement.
{"formula": "Ba5In2Sb6", "space_group": "Pbam", "property": "electric field gradients and quadrupole couplings", "method": {"name": "r²SCAN+rVV10", "program": "dft", "known_error": "In our tests on 74 crystals, 83 quadrupole couplings of various elements lay typically 10% from the measured ones, and within 25% four times in five, though small ones can be far off."}, "notes": ["The gradients are for atoms at rest. Vzz is the tensor's principal value of largest size. A coupling is the size of eQVzz/h, for the isotope's tabulated quadrupole moment Q (Stone, IAEA, INDC(NDS)-0833, 2021). A site's number counts its element's sites in the structure's order.", "Spin–orbit coupling is left out, which can move the gradients at and beside In and Sb. In our tests it moved some heavy elements' by next to nothing, and Bi's in Bi₂Se₃ by over half."], "caution": "Some of these results are doubtful; see the notes after them.", "structure": {"cell": {"a": 13.413, "b": 15.351, "c": 4.8}, "sites": [["Ba", "2a", 0, 0, 0], ["Ba", "4g", 0.0872, 0.2517, 0], ["Ba", "4g", 0.1724, 0.5168, 0], ["In", "4h", 0.1733, 0.7108, 0.5], ["Sb", "4g", 0.1631, 0.8169, 0], ["Sb", "4h", 0.0141, 0.4075, 0.5], ["Sb", "4h", 0.1574, 0.0965, 0.5]], "relaxed_in": "r²SCAN+rVV10", "starting_structure": "a calculated one from the Materials Project"}, "values": {"sites": {"Ba1": {"Vzz_1e21_V_per_m2": -3.84, "asymmetry": 0.55, "isotope": "137Ba", "quadrupole_coupling_size_MHz": 21.9, "highest_NQR_line_MHz": 11.5}, "Ba2": {"Vzz_1e21_V_per_m2": -2.86, "asymmetry": 0.92, "isotope": "137Ba", "quadrupole_coupling_size_MHz": 16.3, "highest_NQR_line_MHz": 9.24}, "Ba3": {"Vzz_1e21_V_per_m2": 6.75, "asymmetry": 0.44, "isotope": "137Ba", "quadrupole_coupling_size_MHz": 38.5, "highest_NQR_line_MHz": 19.9}, "In": {"Vzz_1e21_V_per_m2": 9.58, "asymmetry": 0.09, "isotope": "115In", "quadrupole_coupling_size_MHz": 179, "highest_NQR_line_MHz": 29.8}, "Sb1": {"Vzz_1e21_V_per_m2": -34.3, "asymmetry": 0.5, "Vzz_axis": "along a", "isotope": "121Sb", "quadrupole_coupling_size_MHz": 451, "highest_NQR_line_MHz": 129}, "Sb2": {"Vzz_1e21_V_per_m2": 39.9, "asymmetry": 0.78, "Vzz_axis": "along b (towards a neighbouring Sb)", "isotope": "121Sb", "quadrupole_coupling_size_MHz": 524, "highest_NQR_line_MHz": 144}, "Sb3": {"Vzz_1e21_V_per_m2": 26.5, "asymmetry": 0.33, "Vzz_axis": "towards a neighbouring In", "isotope": "121Sb", "quadrupole_coupling_size_MHz": 347, "highest_NQR_line_MHz": 102}}}, "ground_state": {"method": "r²SCAN+rVV10", "program": "dft", "energy_above_hull_meV_per_atom": 0, "magnetic_order": "none"}, "notes_on_the_results": {"notes": ["By Löwdin's projections, Sb1's p orbital along the axis of Vzz holds 1.45 electrons, and the two across it 1.12 each on average; Sb2's p orbital along the axis of Vzz holds 0.93 electrons, and the two across it 1.36 each on average; Sb3's p orbital along the axis of Vzz holds 1.11 electrons, and the two across it 1.38 each on average. These counts move charge from anions to cations, so they compare only between sites with like neighbours, and to about 0.03 electron. In our tests such counts followed large changes of a gradient, but not always those of about 10%.", "Where the asymmetry is near 1, Vzz's sign and axis say little.", "The remaining notes are on the crystal's structure and ground state.", "The ground state's band edges weren't searched for again with spin–orbit coupling, so its gap with that may be too wide.", "In r²SCAN+rVV10, a gap as narrow as this crystal's is often half the real one, or less."]}, "run_times": {"this_property": ["r²SCAN+rVV10 single point with electric field gradients (26 atoms, 48 k-points): 29 s on 16 vCPUs (AMD EPYC).", "r²SCAN+rVV10 single point (26 atoms, 48 k-points): 40 s on 16 vCPUs (AMD EPYC).", "Together these used 18 vCPU-minutes."]}}